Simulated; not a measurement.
{"formula": "Co3(PO4)2·H2O", "space_group": "P2_1/c", "property": "magnetic ordering temperature, exchange couplings and magnons", "method": {"name": "r²SCAN+U (U = 2.3 eV on Co) fit to collinear orders' energies, with a classical Monte Carlo", "program": "The DFT code and UppASD 6.0.2", "known_error": "On oxides and fluorides with a U it was mostly too low, and came within a quarter of the measured ordering temperature for 7 of 9 in our first test but only 1 of 11 in a second, where it gave 0.1 to 2 times the measured one, and it was far too high for a ferromagnetic iodide."}, "notes": ["These values belong to the calculated collinear order, which may well not be the real one, and another order would have others.", "The couplings are from the energies of collinear orders, with the relaxed crystal held. 71 runs were made, in cells of up to 128 atoms. The k-meshes have 6 to 12 points.", "The model leaves out anisotropy, which can hold a collinear order against a small gain.", "The Curie–Weiss temperature is much rougher than an ordering temperature, and can have the wrong sign where couplings compete.", "A coupling's neighbours are the number of such pairs that an atom of its first site has, on average.", "With the same couplings, quantum spins S would have mean-field and Curie–Weiss temperatures (S + 1)/S times as large as these classical ones.", "With a U the couplings and magnons may still be too strong. Classical spins order too low, which can hide that in the temperature.", "An element's sites are numbered as they come in the structure.", "The remaining notes are on the crystal's structure and ground state.", "In our tests on oxides, the gap in r²SCAN with a U missed measured ones by 0.5 eV on average, and was about as often too wide as too narrow.", "r²SCAN+U can choose the wrong magnetic order, or give one to a crystal that really has none."], "caution": "Some of these results are doubtful; see the notes after them.", "values": {"neel_temperature_K": null, "mean_field_temperature_K": null, "curie_weiss_temperature_K": -39, "model_keeps_the_order": false, "magnon_bandwidth_meV": null, "mean_spins_with_what_they_induce_μB": {"Co1": 3.0, "Co2": 3.0, "Co3": 3.0}, "chief_couplings": [{"pair": "Co1–Co2", "distance_Å": 3.41, "neighbours": 1, "spins": "opposed", "J_meV": -2.21}, {"pair": "Co1–Co2", "distance_Å": 3.57, "neighbours": 1, "spins": "opposed", "J_meV": -3.17}, {"pair": "Co1–Co2", "distance_Å": 3.95, "neighbours": 1, "spins": "opposed", "J_meV": -0.07}, {"pair": "Co1–Co2", "distance_Å": 5.04, "neighbours": 1, "spins": "parallel", "J_meV": -0.5}, {"pair": "Co1–Co2", "distance_Å": 6.03, "neighbours": 1, "spins": "opposed", "J_meV": -1.36}, {"pair": "Co1–Co2", "distance_Å": 6.72, "neighbours": 1, "spins": "parallel", "J_meV": -0.02}, {"pair": "Co1–Co3", "distance_Å": 3.57, "neighbours": 1, "spins": "parallel", "J_meV": 0.03}, {"pair": "Co1–Co3", "distance_Å": 4.74, "neighbours": 1, "spins": "parallel", "J_meV": -0.38}, {"pair": "Co1–Co3", "distance_Å": 5.09, "neighbours": 1, "spins": "opposed", "J_meV": 0.04}, {"pair": "Co1–Co3", "distance_Å": 5.53, "neighbours": 1, "spins": "opposed", "J_meV": -0.07}, {"pair": "Co1–Co3", "distance_Å": 5.69, "neighbours": 1, "spins": "parallel", "J_meV": -0.47}, {"pair": "Co1–Co3", "distance_Å": 6.33, "neighbours": 1, "spins": "opposed", "J_meV": -0.87}, {"pair": "Co3–Co3", "distance_Å": 3.73, "neighbours": 2, "spins": "opposed", "J_meV": -1.47}, {"pair": "Co3–Co3", "distance_Å": 4.88, "neighbours": 2, "spins": "parallel", "J_meV": 0.03}, {"pair": "Co2–Co2", "distance_Å": 3.91, "neighbours": 1, "spins": "parallel", "J_meV": -0.23}, {"pair": "Co2–Co2", "distance_Å": 4.42, "neighbours": 1, "spins": "parallel", "J_meV": -0.14}, {"pair": "Co2–Co2", "distance_Å": 4.88, "neighbours": 2, "spins": "parallel", "J_meV": -0.13}, {"pair": "Co2–Co3", "distance_Å": 4.07, "neighbours": 1, "spins": "opposed", "J_meV": -2.23}, {"pair": "Co2–Co3", "distance_Å": 4.93, "neighbours": 1, "spins": "parallel", "J_meV": -0.02}, {"pair": "Co2–Co3", "distance_Å": 5.01, "neighbours": 1, "spins": "opposed", "J_meV": -0.03}, {"pair": "Co2–Co3", "distance_Å": 5.87, "neighbours": 1, "spins": "opposed", "J_meV": -0.03}, {"pair": "Co2–Co3", "distance_Å": 5.98, "neighbours": 1, "spins": "opposed", "J_meV": -0.34}, {"pair": "Co2–Co3", "distance_Å": 6.16, "neighbours": 1, "spins": "parallel", "J_meV": -1.29}, {"pair": "Co2–Co3", "distance_Å": 6.78, "neighbours": 1, "spins": "opposed", "J_meV": -0.01}, {"pair": "Co1–Co1", "distance_Å": 4.14, "neighbours": 2, "spins": "opposed", "J_meV": -0.23}]}, "structure": {"cell": {"a": 8.736, "b": 4.881, "c": 16.818, "beta": 95.88}, "sites": [["Co", "4e", 0.068, 0.2108, 0.3468], ["Co", "4e", 0.168, 0.295, 0.0582], ["Co", "4e", 0.4347, 0.5075, 0.3234], ["H", "4e", 0.4122, 0.702, 0.0669], ["H", "4e", 0.429, 0.0526, 0.4078], ["P", "4e", 0.1844, 0.7088, 0.4458], ["P", "4e", 0.2643, 0.0172, 0.2211], ["O", "4e", 0.0383, 0.6479, 0.9024], ["O", "4e", 0.1138, 0.64, 0.711], ["O", "4e", 0.1406, 0.0992, 0.9525], ["O", "4e", 0.2164, 0.675, 0.0305], ["O", "4e", 0.2468, 0.2422, 0.2855], ["O", "4e", 0.3099, 0.1599, 0.1446], ["O", "4e", 0.3181, 0.7489, 0.397], ["O", "4e", 0.4046, 0.6684, 0.7453], ["O", "4e", 0.4788, 0.2317, 0.4159]], "relaxed_in": "r²SCAN+U (U = 2.3 eV on Co)", "starting_structure": "a measured one from the Crystallography Open Database"}, "ground_state": {"method": "r²SCAN+U", "program": "dft", "energy_above_hull_meV_per_atom": 12, "magnetic_order": "antiferromagnetic"}, "notes_on_the_results": {"notes": ["They are fitted to E = −Σ J e·e over pairs of unit vectors, so a positive J favours parallel spins. There are 40 couplings, out to 7.3 Å, which take in those of longer bonds. Of the couplings, 15 are too small to tell from none, and taken as none. The fit has no separate term for 3 bonds within that reach, the shortest at 6.07 Å, so their couplings are either missing or taken in by others. The fit misses the energies by 0.02 meV per spin, where those energies span 8.2 meV per spin.", "All of one atom's couplings add up to: Co1 +6.83, Co2 +7.00, Co3 +4.42 meV. In such a sum each counts as positive where it favours this order. In the model, parallel spins lie 8.0 meV per spin above this order, with the structure held.", "Cooled in UppASD, the model ends in a spiral or canted state, 0.09 meV per spin below this order. That gain is 2.9% of the cooled state's energy. In that state the Co1–Co3 pairs at 4.74 Å that are parallel in this order have a mean cosine of −0.81, and the Co1–Co2 pairs at 5.04 Å that are parallel in this order have a mean cosine of −0.97.", "In a classical Monte Carlo (UppASD) the cooled state orders at 6.7 K, against 27 K in mean field. Since that state isn't the collinear order that was calculated, neither of its temperatures is given as a value."]}, "run_times": {"this_property": ["r²SCAN+U single point, 71 runs (spin-polarised): from 26 s (64 atoms, 12 k-points) to 9.9 min (128 atoms, 9 k-points) on 16 vCPUs, summing to 1.9 h.", "UppASD, classical Heisenberg Monte Carlo temperature scan with the model's ground state (12 spins and 96 couplings per cell, supercells of some thousands of spins): 31 s on 16 vCPUs (Intel Xeon).", "Together these used 31 vCPU-hours."]}}